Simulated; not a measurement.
{"formula": "MnSb2O6", "space_group": "P-31m", "property": "quasiparticle band gap", "method": {"name": "G₀W₀ from r²SCAN, without phonons or spin–orbit coupling, but for the values that name the coupling", "program": "VASP 6.6.1", "known_error": "In our tests on 16 magnetic insulators of 3d metals, G₀W₀ from r²SCAN missed the measured gap, mostly an optical one, by 0.35 eV on average and by 1.1 at worst, and was usually too narrow."}, "notes": ["The d orbitals of Mn are filled as in the ground state, but neither r²SCAN nor G₀W₀ has a U.", "Whether the gap is direct is judged in the zone of the magnetic cell, which is twice as large as the crystal's primitive cell and folds its bands.", "Excitations within a partly filled d shell can absorb light far below this gap.", "VASP gives the quasiparticle levels, in the ground state's magnetic order, and our own scripts extrapolate them in k-points and basis and interpolate them between k-points.", "The remaining notes are on the crystal's structure and ground state.", "A real form can lie above another if it is made at high pressure or temperature. DFT can also misrank two forms, as r²SCAN puts rutile above anatase, and hcp Co above bcc.", "r²SCAN+U can choose the wrong magnetic order, or give one to a crystal that really has none."], "caution": "Some of these results are doubtful; see the notes after them.", "values": {"band_gap_eV": 3.26, "gap_type": "direct, or nearly so", "least_direct_gap_eV": 3.26, "numerical_error_eV": 0.18, "band_gap_with_spin_orbit_eV": 3.26, "band_gap_in_r²SCAN_eV": 1.47, "quasiparticle_weight_at_valence_top": 0.74, "quasiparticle_weight_at_conduction_bottom": 0.83}, "measured": ["Measured on Mn(SbO3)2 (P321): band gap 1.78 eV (nanostructure, photoacoustic spectroscopy)."], "structure": {"cell": {"a": 5.219, "c": 4.66}, "sites": [["Mn", "1a", 0, 0, 0], ["Sb", "2d", "1/3", "2/3", 0.5], ["O", "6k", 0.3576, 0, 0.2698]], "relaxed_in": "r²SCAN+U (U = 1.7 eV on Mn)", "starting_structure": "a measured one from the Crystallography Open Database"}, "ground_state": {"method": "r²SCAN+U", "program": "our DFT code", "energy_above_hull_meV_per_atom": 27, "band_gap_eV": 2.06, "band_gap_with_spin_orbit_eV": 2.07, "magnetic_order": "antiferromagnetic"}, "notes_on_the_results": {"notes": ["Other k-points, in another valley or along a flat band, lie so near an edge in energy that whether the gap is direct is too close to tell.", "By their charge within the atoms' spheres, the states at the top are 68% Mn d and 23% O p, and those at the bottom 24% Sb s, 20% O s and 15% O p. At the k-points that were calculated, the lowest empty level with 35% or more of its charge in d orbitals lies 2.95 eV above the bottom. It has 39% in them, with most on Mn. In r²SCAN that margin is 2.25 eV. The bands are mixed, so counting d levels from another share moves G₀W₀'s margin, to 3.68 eV from 50%. In these runs r²SCAN's own gap is 1.47 eV. The electrons' permittivity ε∞, in the RPA on r²SCAN's orbitals, is 3.7 on the finest mesh, and 4.0 on the one before. The quasiparticles' weights Z are 0.74 at the top and 0.83 at the bottom.", "Convergence: meshes of 8 and 12 k-points, with the screening and the empty bands cut off at 100 eV, put the two edge states 3.30 eV apart. Extrapolating the mesh changes that by 0.00 eV, and extrapolating the basis by −0.04 eV. These steps are numerical, and only their sum is G₀W₀'s gap. The basis's effect was found on a coarse mesh, in the chemical cell with parallel spins, with cutoffs of up to 400 eV, and carried to these states by a fit on their orbitals. The gap's numerical error is about ±0.18 eV, mostly from the basis.", "With spin–orbit coupling and the spins along c, the gap is 3.26 eV and the lowest empty d level lies 2.95 eV above the bottom. The shifts are those of like states in self-consistent r²SCAN+U, at the edges' k-points and others near them in energy. That run has a U of 4 eV, starts from the collinear filling of the d orbitals, and tries no other.", "The remaining notes are on the crystal's structure and ground state.", "The crystal lies 27 meV per atom above another structure of this formula, a measured one (COD 1530956) in space group P321.", "In rougher runs, whose k-points may differ, another magnetic order lies only 2.1 meV per Mn above the one that is given, and has a gap in r²SCAN+U that is about 0.3 eV narrower."]}, "run_times": {"this_property": ["Our DFT code, r²SCAN+U single point with band energies (18 atoms, 196 k-points, bands at 2 k-points, spin-polarised): 8 s on 16 vCPUs (AMD EPYC)."]}}